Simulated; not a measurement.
{"formula": "C2H6BaN4O5", "space_group": "P2_1/c", "property": "effective masses", "method": {"name": "r²SCAN+rVV10 without spin–orbit coupling or phonons, as the bare bands' conductivity masses, averaged over each edge's carriers at 300 K", "program": "The DFT code and BoltzTraP2 26.3.1"}, "notes": ["The layers lie in the bc plane.", "A carrier's mass is the harmonic mean over directions.", "The distance to the next band is the least at one k-point, among the states within 0.1 eV of the edge.", "A density-of-states mass gives the effective density of states at 300 K, and can lie under the conductivity mass where a band isn't parabolic.", "Values are capped at 50 mₑ. A heavier mass is only rough, and the interpolation's noise can make it far too light.", "Coordinates of k are in the reciprocal axes of the conventional cell.", "The remaining notes are on the crystal's structure and ground state.", "The gap in r²SCAN+rVV10 is typically 20 to 30% too narrow, by our tests."], "caution": "Some of these results are doubtful; see the notes after them.", "structure": {"cell": {"a": 6.457, "b": 11.475, "c": 10.033, "beta": 90.98}, "sites": [["Ba", "4e", 0.0888, 0.1905, 0.0801], ["C", "4e", 0.1283, 0.5995, 0.6932], ["C", "4e", 0.1871, 0.9567, 0.3214], ["O", "4e", 0.0322, 0.6944, 0.6966], ["O", "4e", 0.1769, 0.5475, 0.5866], ["O", "4e", 0.251, 0.5787, 0.2932], ["O", "4e", 0.4084, 0.1204, 0.9079], ["O", "4e", 0.4747, 0.2465, 0.6837], ["N", "4e", 0.1995, 0.5994, 0.9384], ["N", "4e", 0.2227, 0.0705, 0.3357], ["N", "4e", 0.244, 0.5163, 0.0268], ["N", "4e", 0.2561, 0.0853, 0.466], ["H", "4e", 0.2479, 0.557, 0.1974], ["H", "4e", 0.3043, 0.5086, 0.3388], ["H", "4e", 0.4288, 0.1709, 0.8295], ["H", "4e", 0.4306, 0.6862, 0.3017], ["H", "4e", 0.4564, 0.6987, 0.8819], ["H", "4e", 0.4522, 0.5936, 0.5689]], "relaxed_in": "r²SCAN+rVV10", "starting_structure": "a measured one from the Crystallography Open Database"}, "values": {"electron_mass_mₑ": "over 50", "electron_masses_by_direction_mₑ": {"at 27° from the normal to the bc plane": 35, "along b": "over 50", "at 5° from [10−1]": "over 50"}, "electron_mass_within_layers_mₑ": "over 50", "electron_density_of_states_mass_mₑ": 18, "effective_density_of_conduction_states_at_300_K_per_cm3": 2e+21, "conduction_bottom_at": "zone-boundary point k = (0.5, 0, 0)", "distance_to_the_next_conduction_band_eV": 0.0, "hole_mass_mₑ": 26, "hole_masses_by_direction_mₑ": {"at 4° from the normal to the ab plane": 14, "along b": 42, "at 4° from a": "over 50"}, "hole_mass_within_layers_mₑ": 20, "hole_density_of_states_mass_mₑ": 19, "effective_density_of_valence_states_at_300_K_per_cm3": 2.1e+21, "valence_top_at": "near k = (0.36, 0.39, −0.42)", "distance_to_the_next_valence_band_eV": 0.0}, "ground_state": {"method": "r²SCAN+rVV10", "program": "dft", "energy_above_hull_meV_per_atom": 157, "magnetic_order": "none"}, "notes_on_the_results": {"notes": ["Electrons, whose edge lies at the zone-boundary point k = (0.5, 0, 0): 34.6 mₑ at 27° from the normal to the bc plane, 81 along b and 98 at 5° from [10−1], with a harmonic mean of 58. Within the layers the mass runs from 70 mₑ along c to 81 along b, with a harmonic mean of 75. Their density-of-states mass, with all bands and valleys, is 18.3 mₑ. At the edge's own wavevector, the next band lies 0.02 eV higher. Among the states within 0.1 eV of the edge, that vertical distance falls to zero.", "Holes, whose edge lies at a point near k = (0.36, 0.39, −0.42): 13.5 mₑ at 4° from the normal to the ab plane, 42.5 along b and 62 at 4° from a, with a harmonic mean of 26.3. Within the layers the mass runs from 13.5 mₑ along c to 42.5 along b, with a harmonic mean of 20.5. Their density-of-states mass, with all bands and valleys, is 19.4 mₑ. At the edge's own wavevector, the next band lies 0.01 eV lower. Among the states within 0.1 eV of the edge, that vertical distance falls to zero.", "HSE06 puts the valence top at zone-boundary point k = (0.5, 0, −0.5), so the holes' masses may differ from these."], "on_the_method": {"known_error": "We have no test on bands as narrow as its electrons' and holes', whose masses depend strongly on the functional, and whose real carriers often hop as small polarons."}}, "run_times": {"this_property": ["r²SCAN+rVV10 single point with band energies, 6 runs (72 atoms, 12 k-points): from 10 s (bands at 2 k-points) to 1.7 min (bands at 320 k-points) on 16 vCPUs (AMD EPYC), summing to 5.7 min.", "BoltzTraP2, band interpolation and Boltzmann transport (72 atoms, 14 bands, 183 irreducible k-points): 4 s on 4 vCPUs (Intel Xeon).", "Together these used 91 vCPU-minutes."]}}